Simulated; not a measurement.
{"material": "amorphous SiO₂/largely crystalline HfO₂ with an oxide layer of 50% Al and 50% Tc", "family": "dipole layers between amorphous silica and largely crystalline hafnia", "design": {"dopant": "Tc", "codopant": "Al", "share": 50}, "added_cations_1e14_per_cm2": {"Al": 3.63, "Tc": 3.63}, "method": "Learned potentials made this structure. NEP89 quenched the two films, and PET-MAD relaxed them, and then, with every mass set to 25 u, melted the middle of the stack at 5000 K, held it at 3200 K for 4.5 ps, cooled it to 1400 K in 9 ps and then to 100 K, and relaxed it. r²SCAN at 500 eV (PAW, Γ point, dipole correction) then relaxed it for up to 12 steps, towards 0.12 eV/Å. Atoms tagged 0 stayed where the potentials put them, and those tagged 2 moved as one body. The undoped stacks' and crystalline oxides' values were calculated beforehand in the DFT code, with the same PAW files. A threshold shift is the vacuum step of a blank, which is the same stack with a layer of HfO₂, less this stack's. In trials with Tc alone, no chain of bonds joined the silica to the hafnia in 8 of 11 cells. The shift of such a cell is that of two separate faces with the oxide between them, and not of a bonded gate stack.", "check_against_measurements": "This method missed its check: for six elements, differences between mean shifts were 0.32 V off, where 0.25 was allowed and predicting no change gives 0.44. That supports a large change's direction, and not its size. The other quantities are unchecked. Measured with Al alone, in other stacks: +40 mV for each 10¹⁴/cm² (Suarez-Segovia et al., IEEE Electron Device Letters), and +0.12 V for 0.56 nm of its oxide (Zheng et al., IEEE Transactions on Electron Devices, 2022). No measured shift was compared for Tc.", "limits": "There is no silicon channel, gate metal or fixed charge, and the layer was put at the interface by hand. The potentials have no explicit long-range electrostatics. PET-MAD's energies favour large dipoles more than r²SCAN's do, so it probably exaggerates differences between layers. The slab's free faces can set its gap. The melt's height is fixed by an assumed volume for each oxide, which the added thickness mostly repeats.", "note": "This is one small glass. Its step scatters from glass to glass by 0.6 to 1.2 V, depending on the layer, so only the mean of many is a prediction. A state's shares are as the DFT code divides it among the atoms, and another division would give other shares.", "zero_of_the_shifts": "The blank only adds HfO₂ to HfO₂, which should shift nothing, yet its vacuum step lies 0.26 ± 0.05 V from that of the stack with no layer, for an unknown cause. So the zero of these shifts is unsure by about that much, and those from the blank were mostly more negative than the measured ones.", "left_out_of_the_mean_because": "the gap was under 0.2 eV", "r2SCAN": {"vacuum_step_hafnia_less_silica_eV": -2.074, "slab_gap_eV": 0.011, "highest_filled_state_shares": {"Si": 0.02, "O": 0.97, "Hf": 0.0, "Tc": 0.01, "Al": 0.0}, "lowest_empty_state_shares": {"Si": 0.0, "O": 0.47, "Hf": 0.02, "Tc": 0.5, "Al": 0.0}, "threshold_shift_V": 0.565, "largest_force_left_eV_per_angstrom": 0.267, "dopants": {"Al": {"effective_coordination_number": 3.95, "oxygen_bond_angstrom": 1.783, "share_of_its_oxygens_on_Si": 0.27, "share_of_its_oxygens_on_Hf": 0.47}, "Tc": {"effective_coordination_number": 3.82, "oxygen_bond_angstrom": 1.745, "share_of_its_oxygens_on_Si": 0.12, "share_of_its_oxygens_on_Hf": 0.24}}, "Si_O_Si_bridges": 45, "oxygens_on_one_Si": 6, "O_O_bonds": 1}, "structure_from_the_learned_potentials": {"cell_angstrom": [10.5, 10.5, 31.0], "elements": "Si O O O O O O Si O Si O O Si O Si Si O O O O O O O Si O Si Si Si O Si O O Si O Si O O O Si Si O O O O O O Si Si O O O O O O Si Si O O O O O Si Si O O O O Si O Si O Si O Hf Hf O Hf Hf Hf O O Hf Hf O O Hf Hf O Hf O O O O O O O Hf O Hf Hf O O O Hf O O O O O O Hf O O Hf O O O Hf O O O Hf O O O Hf O Hf O O O O O O O Hf Hf O Hf Hf O O O O Tc Tc O O O Al O O Al O O O Al O Tc O O O O O O O O Al O O O Tc", "tags": "0001010101010001011001101010100111000001011010011110001100101100101111101222212122212212112121222111122122112211111112222221122111212121122121111111111111111111111111111111", "positions_angstrom": [[4.192, 7.309, 6.597], [10.113, 2.678, 7.273], [5.676, 0.878, 5.475], [4.395, 4.151, 12.401], [7.445, 2.252, 6.98], [4.288, 6.832, 12.593], [2.158, 2.069, 6.751], [3.778, 8.052, 11.628], [2.629, 6.923, 6.369], [9.914, 2.871, 12.688], [1.363, 6.406, 8.697], [1.553, 5.101, 10.95], [7.486, 5.762, 8.931], [6.693, 7.176, 8.818], [5.198, 10.013, 6.294], [8.541, 0.298, 10.095], [8.448, 8.192, 6.73], [7.927, 5.252, 10.418], [9.351, 9.041, 12.74], [10.499, 6.681, 6.33], [5.989, 3.708, 5.607], [3.782, 0.322, 9.693], [2.431, 9.146, 15.121], [3.377, 1.341, 7.547], [6.861, 1.527, 13.819], [1.363, 6.176, 7.069], [10.033, 10.488, 12.454], [5.959, 2.256, 6.357], [6.014, 9.737, 13.005], [1.162, 3.162, 7.433], [6.44, 9.789, 7.315], [9.031, 6.431, 12.68], [1.382, 6.572, 10.277], [9.344, 1.343, 12.969], [8.837, 1.728, 7.577], [5.156, 6.067, 6.237], [8.263, 9.516, 9.133], [6.666, 4.734, 7.977], [5.213, 7.354, 9.435], [10.092, 7.608, 12.392], [4.788, 8.552, 5.691], [5.058, 1.617, 11.983], [5.025, 5.902, 10.301], [4.737, 2.256, 7.457], [7.376, 0.546, 11.226], [1.644, 3.34, 8.988], [6.424, 5.077, 6.383], [6.331, 0.76, 12.436], [9.992, 0.079, 10.841], [2.681, 2.659, 11.268], [8.653, 3.886, 12.671], [8.926, 6.031, 8.248], [8.643, 1.626, 9.185], [3.774, 10.405, 6.963], [3.827, 2.62, 12.399], [8.067, 5.275, 12.038], [4.245, 7.67, 8.194], [7.83, 5.786, 5.882], [4.997, 8.464, 10.616], [1.404, 4.589, 6.746], [0.97, 7.796, 13.279], [1.94, 9.062, 13.639], [8.938, 6.659, 6.737], [8.978, 0.225, 6.965], [0.496, 2.983, 13.883], [2.813, 1.052, 9.044], [0.063, 7.34, 10.863], [1.503, 3.51, 10.584], [0.109, 2.956, 11.224], [5.052, 5.548, 11.928], [6.556, 5.502, 12.527], [8.029, 9.513, 7.523], [5.444, 10.346, 19.432], [9.53, 1.549, 25.099], [4.282, 9.382, 23.998], [0.783, 7.943, 25.522], [6.031, 1.547, 25.099], [0.91, 3.133, 20.207], [9.53, 6.798, 25.098], [4.27, 9.92, 21.763], [2.532, 8.266, 23.705], [7.78, 9.385, 24.001], [2.531, 6.795, 25.095], [4.255, 4.511, 21.841], [0.778, 5.503, 25.464], [0.781, 4.132, 23.996], [9.561, 5.576, 21.452], [7.776, 5.505, 25.471], [2.324, 0.378, 21.455], [0.819, 9.483, 21.772], [7.782, 2.697, 25.525], [4.982, 9.138, 15.627], [6.031, 3.018, 23.709], [0.599, 2.358, 18.329], [7.782, 7.946, 25.525], [4.28, 7.944, 25.524], [7.779, 4.135, 23.999], [0.008, 4.405, 16.564], [0.891, 8.364, 19.559], [6.133, 0.326, 21.307], [7.737, 9.698, 21.85], [2.531, 3.015, 23.704], [4.279, 2.694, 25.523], [4.214, 8.498, 19.791], [7.776, 0.256, 25.473], [9.519, 0.296, 23.514], [8.189, 6.312, 18.49], [7.488, 8.89, 18.115], [0.783, 2.694, 25.523], [2.526, 0.291, 23.513], [2.507, 5.901, 21.343], [0.561, 6.806, 21.112], [8.907, 2.055, 16.175], [4.285, 3.381, 20.03], [0.115, 10.386, 19.342], [7.903, 6.666, 21.224], [9.288, 8.493, 20.039], [0.781, 9.382, 23.997], [9.53, 8.27, 23.71], [6.026, 0.295, 23.513], [0.778, 0.253, 25.466], [4.281, 4.133, 23.996], [2.527, 5.541, 23.512], [1.16, 1.43, 16.035], [6.038, 4.628, 19.87], [6.031, 6.795, 25.098], [6.025, 5.544, 23.512], [5.95, 5.948, 21.445], [5.76, 2.259, 21.033], [2.566, 7.297, 19.832], [4.281, 0.252, 25.469], [0.321, 6.704, 18.337], [6.032, 8.268, 23.71], [9.949, 7.027, 15.687], [9.518, 5.545, 23.512], [7.528, 3.244, 20.301], [9.546, 0.026, 21.154], [9.53, 3.019, 23.71], [2.531, 1.546, 25.096], [1.582, 0.459, 17.984], [4.28, 5.502, 25.468], [7.735, 4.23, 21.935], [4.282, 7.048, 21.498], [0.843, 4.376, 21.879], [7.204, 1.995, 15.574], [0.461, 6.134, 16.678], [4.864, 2.505, 18.404], [6.285, 0.969, 16.7], [1.011, 0.009, 13.327], [3.268, 9.023, 16.671], [6.73, 7.306, 14.503], [2.491, 4.495, 19.837], [1.588, 1.665, 14.315], [6.617, 3.542, 15.733], [1.494, 9.029, 17.548], [2.621, 7.51, 10.657], [0.012, 2.653, 16.669], [0.485, 1.56, 21.403], [7.813, 7.735, 19.297], [3.18, 2.059, 13.773], [6.104, 7.59, 19.953], [7.705, 9.725, 15.274], [3.161, 9.194, 12.583], [9.47, 4.029, 20.018], [2.047, 6.327, 16.161], [4.167, 8.184, 17.9], [8.102, 1.327, 20.455], [5.02, 0.837, 17.993], [2.767, 1.997, 20.343], [2.552, 9.857, 19.723], [3.502, 0.262, 17.291], [6.369, 8.928, 14.625]]}, "structure_after_r2SCAN": {"cell_angstrom": [10.5, 10.5, 31.0], "elements": "Si O O O O O O Si O Si O O Si O Si Si O O O O O O O Si O Si Si Si O Si O O Si O Si O O O Si Si O O O O O O Si Si O O O O O O Si Si O O O O O Si Si O O O O Si O Si O Si O Hf Hf O Hf Hf Hf O O Hf Hf O O Hf Hf O Hf O O O O O O O Hf O Hf Hf O O O Hf O O O O O O Hf O O Hf O O O Hf O O O Hf O O O Hf O Hf O O O O O O O Hf Hf O Hf Hf O O O O Tc Tc O O O Al O O Al O O O Al O Tc O O O O O O O O Al O O O Tc", "tags": "0001010101010001011001101010100111000001011010011110001100101100101111101222212122212212112121222111122122112211111112222221122111212121122121111111111111111111111111111111", "positions_angstrom": [[4.192, 7.309, 6.597], [10.113, 2.678, 7.273], [5.676, 0.878, 5.475], [4.408, 4.185, 12.344], [7.445, 2.252, 6.98], [4.221, 6.876, 12.559], [2.158, 2.069, 6.751], [3.764, 8.107, 11.579], [2.629, 6.923, 6.369], [9.861, 2.973, 12.609], [1.363, 6.406, 8.697], [1.537, 5.157, 10.95], [7.486, 5.762, 8.931], [6.693, 7.176, 8.818], [5.198, 10.013, 6.294], [8.509, 0.308, 10.084], [8.448, 8.192, 6.73], [7.916, 5.276, 10.42], [9.33, 9.138, 12.703], [10.499, 6.681, 6.33], [5.989, 3.708, 5.607], [3.8, 0.286, 9.663], [2.37, 9.43, 14.974], [3.377, 1.341, 7.547], [6.835, 1.641, 13.715], [1.363, 6.176, 7.069], [10.001, 10.586, 12.391], [5.959, 2.256, 6.357], [6.024, 9.803, 12.965], [1.162, 3.162, 7.433], [6.44, 9.789, 7.315], [9.017, 6.527, 12.655], [1.363, 6.622, 10.268], [9.33, 1.442, 12.912], [8.837, 1.728, 7.577], [5.156, 6.067, 6.237], [8.263, 9.516, 9.133], [6.666, 4.734, 7.977], [5.213, 7.354, 9.435], [10.071, 7.709, 12.346], [4.788, 8.552, 5.691], [5.005, 1.643, 11.887], [4.999, 5.916, 10.284], [4.737, 2.256, 7.457], [7.36, 0.578, 11.204], [1.644, 3.34, 8.988], [6.424, 5.077, 6.383], [6.307, 0.863, 12.409], [9.979, 0.121, 10.788], [2.607, 2.713, 11.286], [8.6, 3.982, 12.678], [8.926, 6.031, 8.248], [8.643, 1.626, 9.185], [3.774, 10.405, 6.963], [3.819, 2.666, 12.348], [8.036, 5.372, 12.037], [4.245, 7.67, 8.194], [7.83, 5.786, 5.882], [5.014, 8.475, 10.597], [1.404, 4.589, 6.746], [0.977, 7.933, 13.178], [1.924, 9.225, 13.498], [8.938, 6.659, 6.737], [8.978, 0.225, 6.965], [0.487, 3.146, 13.752], [2.813, 1.052, 9.044], [0.033, 7.395, 10.82], [1.462, 3.57, 10.564], [0.02, 3.058, 11.133], [5.021, 5.606, 11.917], [6.529, 5.63, 12.514], [8.029, 9.513, 7.523], [5.223, 10.805, 19.188], [9.342, 2.022, 24.804], [4.094, 9.855, 23.704], [0.596, 8.416, 25.228], [5.843, 2.02, 24.805], [0.751, 3.554, 19.903], [9.342, 7.271, 24.803], [4.096, 10.376, 21.523], [2.344, 8.738, 23.411], [7.592, 9.858, 23.707], [2.344, 7.268, 24.8], [4.085, 4.94, 21.545], [0.59, 5.975, 25.17], [0.593, 4.604, 23.702], [9.416, 6.002, 21.141], [7.588, 5.978, 25.177], [2.133, 0.831, 21.164], [0.634, 9.95, 21.525], [7.594, 3.17, 25.231], [4.919, 9.373, 15.552], [5.844, 3.49, 23.415], [0.514, 2.792, 18.038], [7.594, 8.419, 25.231], [4.093, 8.416, 25.229], [7.592, 4.608, 23.705], [0.079, 4.81, 16.267], [0.715, 8.805, 19.298], [5.959, 0.803, 20.996], [7.536, 10.138, 21.569], [2.343, 3.488, 23.41], [4.091, 3.167, 25.229], [4.062, 8.93, 19.581], [7.588, 0.729, 25.179], [9.331, 0.769, 23.22], [7.921, 6.912, 18.004], [7.324, 9.544, 18.133], [0.596, 3.166, 25.228], [2.339, 0.764, 23.218], [2.336, 6.329, 21.053], [0.407, 7.234, 20.9], [8.754, 2.646, 16.022], [4.114, 3.826, 19.679], [-0.005, 10.852, 19.069], [7.762, 7.092, 20.909], [9.187, 8.977, 19.841], [0.594, 9.854, 23.703], [9.342, 8.743, 23.416], [5.838, 0.768, 23.219], [0.59, 0.726, 25.172], [4.093, 4.606, 23.702], [2.34, 6.014, 23.218], [0.999, 1.688, 15.834], [5.868, 5.071, 19.545], [5.844, 7.268, 24.804], [5.837, 6.017, 23.217], [5.766, 6.38, 21.131], [5.583, 2.733, 20.726], [2.385, 7.742, 19.606], [4.094, 0.725, 25.175], [0.122, 7.077, 18.139], [5.844, 8.741, 23.416], [9.863, 7.418, 15.471], [9.331, 6.018, 23.218], [7.356, 3.694, 19.988], [9.353, 0.433, 20.822], [9.343, 3.492, 23.416], [2.343, 2.019, 24.802], [1.463, 0.848, 17.724], [4.093, 5.974, 25.174], [7.546, 4.676, 21.635], [4.089, 7.471, 21.285], [0.662, 4.797, 21.595], [7.042, 2.584, 15.366], [0.396, 6.557, 16.471], [4.65, 2.898, 18.095], [6.192, 1.312, 16.42], [1.006, 0.155, 13.167], [3.174, 9.352, 16.512], [6.563, 7.43, 14.509], [2.317, 4.941, 19.532], [1.56, 1.802, 14.164], [6.014, 3.877, 15.304], [1.352, 9.401, 17.348], [2.593, 7.576, 10.623], [-0.075, 3.048, 16.359], [0.303, 1.999, 21.091], [7.659, 8.156, 19.093], [3.186, 2.144, 13.742], [5.906, 8.012, 19.756], [7.72, 9.727, 15.29], [3.179, 9.295, 12.489], [9.298, 4.472, 19.713], [2.002, 6.82, 16.048], [4.024, 8.485, 17.733], [7.909, 1.784, 20.204], [4.939, 1.24, 17.651], [2.609, 2.462, 20.102], [2.397, 10.285, 19.489], [3.385, 0.603, 17.058], [6.331, 9.076, 14.619]]}, "run_times": ["melt and quench of 2 cells with the learned potential PET-MAD, 64 runs (172 atoms): 3,551 to 6,414 s each on 4 vCPUs (AMD EPYC, Intel Xeon).", "r²SCAN relaxation, 128 runs (172 atoms): 168 to 1,793 s each on 16 vCPUs (AMD EPYC, Intel Xeon).", "HSE06 single point, 2 runs (172 atoms): 1,101 to 1,253 s each on 16 vCPUs (AMD EPYC, Intel Xeon)."]}